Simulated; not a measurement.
{"formula": "CsCuRuF6", "space_group": "C2/c", "property": "band gap", "method": {"name": "HSE06, without phonons or spin–orbit coupling", "program": "dft", "known_error": "In our tests on 44 magnetic insulators of 3d metals, HSE06 missed the measured gap, mostly an edge of absorption, by 0.7 eV on average, and was usually too wide."}, "notes": ["An atomic sphere holds only a third to three quarters of a 4d or 5d ion's spin.", "Coordinates of k are in the reciprocal axes of the conventional cell.", "The remaining notes are on the crystal's structure and ground state.", "r²SCAN can choose the wrong magnetic order, or give one to a crystal that really has none."], "caution": "The crystal's structure or ground state is in some doubt; see the notes after the results.", "values": {"band_gap_eV": 2.34, "gap_type": "indirect", "valence_top_at": "zone-boundary point k = (0, 1, 0)", "conduction_bottom_at": "zone-boundary point k = (0.5, 0.5, −0.5)", "least_direct_gap_eV": 2.38, "least_direct_gap_at": "Γ", "sizes_of_the_largest_moments_within_atomic_spheres_μB": {"Cu": 0.83, "Ru": 0.65}}, "structure": {"cell": {"a": 10.279, "b": 10.669, "c": 7.148, "beta": 132.78}, "sites": [["Cs", "4e", 0, 0.3647, 0.25], ["Cu", "4a", 0, 0, 0], ["Ru", "4c", 0.25, 0.25, 0], ["F", "4e", 0, 0.0593, 0.25], ["F", "4e", 0, 0.6773, 0.25], ["F", "8f", 0.2017, 0.1198, 0.1415], ["F", "8f", 0.2051, 0.1364, 0.7458]], "relaxed_in": "r²SCAN", "starting_structure": "a calculated one from the Alexandria database"}, "ground_state": {"method": "r²SCAN", "program": "dft", "energy_above_hull_meV_per_atom": 26, "band_gap_eV": 0.35, "magnetic_order": "antiferromagnetic"}, "notes_on_the_results": {"notes": ["The remaining notes are on the crystal's structure and ground state.", "The crystal's relaxation began in space group Imma with 18 atoms in the primitive cell, and didn't keep that symmetry.", "The ground state leaves out spin–orbit coupling, which is strong on Ru, and can change or remove the moments, and with them the order and any gap."]}, "run_times": {"this_property": ["HSE06 single point with band energies (18 atoms, 3×3×3 k-mesh, bands at 6 k-points, spin-polarised): 70 s on 16 vCPUs (Intel Xeon)."]}}